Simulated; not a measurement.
{"series": "Capture at the levels of Pt_Si–Se_Si in silicon", "what_changes": "the charge", "about": "These values are gathered from the members' own records, and the series may have further members that aren't given here. A pair of members is compared in the methods that have both. The methods disagree on it if two put it in opposite orders, each by more than any stated margin, and it's otherwise too close to tell if one is within that margin. Signs are counted likewise. A percentage is null where the mean size is within the margin. Agreement between methods doesn't show that they're right.", "quantities": [{"quantity": "the level above the valence band, in eV", "methods_and_checks": ["DFT, in supercells of 120 to 224 sites, with the screened hybrid HSE06, r²SCAN with 1/ε∞ of exact exchange (DD-r²SCAN), the middle-range hybrid HISS and plain r²SCAN. Each has its own band edges and its own curves, along the line between the two charges' minima. A small v is a vacancy. HSE06's levels passed their lab check, missing 55 measured ones, mostly in Si, Ge and GaN, by 0.13 eV on average (10% of the gap), while HISS's and r²SCAN's failed it. HSE06's differences within a host missed by 0.14 eV, nearly their own mean size, its only three in oxides were about 0.4 eV too shallow, and no gate oxide or silicon nitride was checked."], "members": [{"member": "(+2/+1)", "DD-r²SCAN": 0.27, "HISS": 0.4}, {"member": "(+1/0)", "note": "Its own record has further notes.", "HSE06": 0.71, "DD-r²SCAN": 0.67, "HISS": 0.86, "r²SCAN": 0.5}]}, {"quantity": "the mean of the two charges' relaxation energies, in eV", "methods_and_checks": ["DFT, in supercells of 120 to 224 sites, with the screened hybrid HSE06, r²SCAN with 1/ε∞ of exact exchange (DD-r²SCAN), the middle-range hybrid HISS and plain r²SCAN. Each has its own band edges and its own curves, along the line between the two charges' minima. A small v is a vacancy. These missed their lab check: 20 in HSE06, mostly in GaN, were too large by 0.17 eV on average (53% of their mean), as an offset and not a factor, though changes within a host were good to 28%."], "members": [{"member": "(+2/+1)", "HSE06": 0.13, "HISS": 0.15, "r²SCAN": 0.09}, {"member": "(+1/0)", "note": "Its own record has further notes.", "HSE06": 0.13, "HISS": 0.14, "r²SCAN": 0.09}]}, {"quantity": "the classical barrier to capturing an electron, in eV, where the level is in the gap and the curves give one under 2.5"}, {"quantity": "the classical barrier to capturing a hole, in eV, where the level is in the gap and the curves give one under 2.5"}]}